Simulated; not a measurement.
{"formula": "Pm7AgCl12", "space_group": "R-3", "property": "magnetic ground state among collinear orders", "method": {"name": "r²SCAN+rVV10", "program": "our DFT code", "known_error": "On oxides and halides that come out as metals without a U in our tests, it told rightly whether a magnet has a net moment or is an antiferromagnet in 25 of 44, and gave moments to 32 of 38 that have no magnetic order. Its competing phases and elements may have used any of our builds. Put on one zero, their energies agreed within 0.13 meV per atom in nine of ten, but about one magnetic run in fifty ended in another state."}, "notes": ["The moments are spins alone, and a site's is that within a sphere whose radius is about 0.4 of its atom's shortest bond.", "A label such as Pm1 counts that element's sites, in the structure's order.", "Pm is calculated as trivalent, with its 4f electrons held in the core, so their moment and levels are left out. Its PAW file is pslibrary's, regenerated with an added f projector that was set by agreement with VASP.", "Going by its neighbours Nd and Sm, Pm is probably divalent in salts such as its diiodide, but is held trivalent here. This crystal's salt-forming anions can't take three electrons from each Pm, so it may really hold Pm²⁺, with another gap, volume and energy, or lie above a mixture that does.", "r²SCAN+rVV10 can give a metal moments that are too large, or that the real one lacks, and can choose the wrong order."], "caution": "Some of these results are doubtful; see the notes after them.", "values": {"magnetic_order_without_4f_moments": "ferromagnetic", "kind_of_order_is_decided_in_this_method": false, "net_moment_without_4f_moments_μB_per_formula_unit": 2.71, "magnetisation_without_4f_moments_T": 0.057, "site_moments_without_4f_moments_μB": {"Pm1": 0.48, "Pm2": 0.09, "Ag": 0.04}, "spin_polarisation_at_fermi_level_percent_without_4f_moments": -49, "list_of_orders": [{"order": "spins opposed in all of the Pm1–Pm1 pairs at 8.63 Å and 2/3 at 9.11 Å", "energy_meV_per_magnetic_atom": -1.4}, {"order": "spins opposed in none of the Pm1–Pm1 pairs at 8.63 Å and 2/3 at 9.11 Å", "energy_meV_per_magnetic_atom": -0.1}, {"order": "parallel spins", "energy_meV_per_magnetic_atom": 0}, {"order": "spins opposed in all of the Pm1–Pm1 pairs at 8.63 Å and all at 9.11 Å", "energy_meV_per_magnetic_atom": 12.7}]}, "structure": {"cell": {"a": 14.974, "c": 8.626}, "sites": [["Pm", "3a", 0, 0, 0], ["Pm", "18f", 0.0442, 0.1738, 0.3039], ["Ag", "3b", 0, 0, 0.5], ["Cl", "18f", 0.0384, 0.591, 0.1612], ["Cl", "18f", 0.049, 0.1921, 0.8532]], "relaxed_in": "r²SCAN+rVV10", "starting_structure": "a guess, made by putting other elements into a known structure and scaling its cell"}, "ground_state": {"method": "r²SCAN+rVV10", "program": "our DFT code", "energy_above_hull_meV_per_atom": 93}, "notes_on_the_results": {"notes": ["By their coarse meshes of k-points, the list's energies can be several meV off.", "Its only moments lie outside the 4f shells of Pm. The real crystal's order would be set by the 4f moments, which are left out.", "The polarisation is averaged over about 0.1 eV, and is negative since it favours the minority spin.", "The magnetic order is undecided, since the lowest states are too close to rank with confidence. One of them has opposed spins and no net moment, and the values are for another.", "This is the lowest state found from 11 collinear starts. The list's distances and energies, per magnetic atom, are from rougher runs with fewer k-points, on the structure relaxed from parallel spins. With the two compared states relaxed and with the full k-points, the best other state (spins opposed in none of the pairs at 8.63 Å and 2/3 at 9.11 Å) lies 3.0 meV per magnetic atom higher. Most of the moment lies outside the spheres of the atoms that count as magnetic, so these energies aren't couplings between those atoms' spins. The list leaves out further states, from +12.9 up. The atoms that count as magnetic here are 1/7 of the Pm."]}}